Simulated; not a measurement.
{"material": "amorphous Hf₀.₆Si₀.₄O₂ on GaAs", "family": "amorphous insulators on silicon, germanium and other cubic channels", "design": {"channel": "GaAs", "host": "Hf", "guest": "Si", "share": 0.4, "nitrogen": 0}, "what": "one cell of amorphous Hf₀.₆Si₀.₄O₂", "formula": "Hf21O70Si14", "method": "Quenched from the melt with the learned potential PET-MAD, which also gave the vibrations, and relaxed with its cell in r²SCAN (our DFT code). The gap with vibrations is from one snapshot, so its difference from the gap at rest is noisy. A gap is at Γ. It passes over one filled level for every 20 anions, and up to as many empty ones that are spread over fewer than ten atoms. The optical permittivity is from r²SCAN in VASP.", "check_against_measurements": {"summary": "This method failed its check, against internal photoemission from one group on 12 channels and photoemission from seven groups on silicon. Between channels, a change in the insulator's conduction edge over the channel's valence edge was 0.68 eV off (root mean square), where 0.5 was allowed and predicting no change gives 0.70. A change of insulator was 0.69 eV off for electrons, against 0.64, and 0.87 for holes, against 0.92. Without silica, both were about twice as far off as predicting no change. Against internal photoemission, the conduction edges of insulators other than silica lay 0.5 eV too low on silicon, on average, and 0.5 eV too high on germanium. Barriers for holes were 0.7 eV too high on average, and Al₂O₃'s and HfO₂'s on silicon 0.9 to 2.3 eV too high. Nine of the alloy channels weren't compared, SiGe among them. The channel's gap, which the barrier for electrons subtracts, is unchecked, as are the density, the permittivity and the bonds.", "properties": {}}, "caveats": ["By our own rule, a cell is partly crystallised if its cations' strongest Bragg peak is over half a perfect crystal's. Glassy ones have 0.15 to 0.4 of it, and some lie between.", "The hybrid's gaps of these glasses can miss those of real films by about 2 eV either way. Silica's is 9.9 eV against a measured 8.9 (Afanas'ev and Stesmans, 2000)."], "quench_ps": 13.8, "partly_crystallised": false, "density_g_cm3": 5.959, "optical_permittivity_zz": 3.141, "gap_ev": {"r2scan": 4.895, "hse06": 6.016, "dielectric_dependent_pbe0": 7.452, "dielectric_dependent_pbe0_with_vibrations": 7.07}, "cations": {"Hf": {"anions_around": 6.095, "median_bond_angstrom": 2.088}, "Si": {"anions_around": 4.071, "median_bond_angstrom": 1.629}}, "largest_force_left_ev_angstrom": 0.031, "structure_from_learned_potential": {"lattice_angstrom": [[11.391, 0.0, 0.0], [0.0, 11.391, 0.0], [0.0, 0.0, 11.391]], "sites_fractional": [["O", 0.4355, 0.3436, 0.5731], ["Hf", 0.9158, 0.1702, 0.8683], ["Si", 0.421, 0.3893, 0.2479], ["O", 0.6315, 0.1316, 0.9568], ["Hf", 0.8681, 0.3628, 0.6531], ["Hf", 0.5987, 0.0656, 0.5263], ["O", 0.0214, 0.6276, 0.9032], ["O", 0.691, 0.5878, 0.2174], ["O", 0.627, 0.9015, 0.8751], ["O", 0.0447, 0.0439, 0.1732], ["O", 0.6618, 0.2274, 0.1677], ["O", 0.7248, 0.5476, 0.8634], ["O", 0.1586, 0.2401, 0.2569], ["Si", 0.6975, 0.0046, 0.9389], ["O", 0.5416, 0.8965, 0.5151], ["Si", 0.1542, 0.3754, 0.1901], ["Hf", 0.802, 0.7182, 0.3007], ["Si", 0.1435, 0.1167, 0.4921], ["Hf", 0.5172, 0.6427, 0.1667], ["Hf", 0.5583, 0.7196, 0.5001], ["O", 0.5289, 0.8363, 0.135], ["O", 0.4914, 0.6978, 0.8075], ["O", 0.8304, 0.7442, 0.9269], ["O", 0.88, 0.6921, 0.1548], ["O", 0.8199, 0.0295, 0.8704], ["Hf", 0.6534, 0.7308, 0.8475], ["Si", 0.4872, 0.4505, 0.6501], ["O", 0.2942, 0.2847, 0.7591], ["O", 0.3484, 0.8811, 0.3365], ["Si", 0.5594, 0.1732, 0.2502], ["O", 0.8992, 0.7937, 0.4361], ["O", 0.0349, 0.8578, 0.8426], ["O", 0.012, 0.7193, 0.6258], ["O", 0.5518, 0.5437, 0.5648], ["O", 0.0547, 0.4202, 0.2919], ["Si", 0.1588, 0.1011, 0.2375], ["O", 0.892, 0.4645, 0.046], ["Hf", 0.174, 0.6978, 0.1181], ["Si", 0.9345, 0.4489, 0.3669], ["O", 0.1831, 0.6946, 0.7439], ["O", 0.6151, 0.6652, 0.0173], ["O", 0.7225, 0.9625, 0.0753], ["O", 0.7236, 0.634, 0.4527], ["Si", 0.2561, 0.418, 0.7474], ["Hf", 0.1173, 0.8718, 0.6811], ["O", 0.3896, 0.7288, 0.5481], ["O", 0.3653, 0.5101, 0.7075], ["O", 0.3053, 0.8815, 0.7002], ["O", 0.561, 0.4142, 0.7643], ["Hf", 0.0583, 0.5687, 0.7315], ["O", 0.7054, 0.8648, 0.2818], ["O", 0.1718, 0.5777, 0.455], ["O", 0.1481, 0.5216, 0.1158], ["O", 0.4396, 0.2482, 0.2232], ["O", 0.1711, 0.837, 0.5102], ["Hf", 0.0439, 0.4455, 0.9712], ["O", 0.1608, 0.4429, 0.6392], ["Hf", 0.365, 0.896, 0.1717], ["Si", 0.9099, 0.0754, 0.5871], ["O", 0.7023, 0.7445, 0.6664], ["O", 0.0311, 0.8077, 0.0499], ["O", 0.5114, 0.4164, 0.3536], ["Hf", 0.7801, 0.5938, 0.0537], ["O", 0.2137, 0.2426, 0.5082], ["O", 0.1228, 0.7543, 0.2659], ["O", 0.1181, 0.3191, 0.063], ["O", 0.73, 0.3747, 0.5505], ["O", 0.0016, 0.1269, 0.4875], ["O", 0.1801, 0.0513, 0.3706], ["O", 0.6035, 0.1679, 0.3835], ["Hf", 0.3395, 0.9135, 0.5057], ["Si", 0.6328, 0.9256, 0.1775], ["Hf", 0.1637, 0.4081, 0.4527], ["O", 0.8359, 0.2273, 0.0103], ["O", 0.5374, 0.0338, 0.2093], ["O", 0.9851, 0.3877, 0.4902], ["O", 0.0625, 0.0957, 0.9153], ["O", 0.768, 0.3227, 0.7921], ["O", 0.936, 0.5904, 0.3848], ["O", 0.4511, 0.4809, 0.145], ["O", 0.918, 0.187, 0.6832], ["O", 0.2453, 0.8555, 0.0382], ["O", 0.3451, 0.7076, 0.1596], ["Hf", 0.1093, 0.9735, 0.0293], ["Hf", 0.6642, 0.4611, 0.417], ["Hf", 0.0757, 0.7189, 0.4253], ["Si", 0.675, 0.415, 0.8493], ["O", 0.5243, 0.6831, 0.3403], ["O", 0.2009, 0.0429, 0.6008], ["O", 0.8912, 0.5419, 0.6554], ["O", 0.1912, 0.4844, 0.8536], ["O", 0.2585, 0.0469, 0.1467], ["O", 0.4059, 0.0764, 0.4927], ["Hf", 0.3721, 0.1909, 0.6258], ["Hf", 0.3514, 0.7135, 0.7157], ["O", 0.775, 0.0602, 0.5494], ["O", 0.2771, 0.4111, 0.2791], ["Hf", 0.8412, 0.6965, 0.5783], ["O", 0.5312, 0.1377, 0.6671], ["Si", 0.6957, 0.2384, 0.0302], ["Si", 0.9711, 0.7631, 0.927], ["O", 0.8083, 0.4069, 0.3279], ["O", 0.9876, 0.3942, 0.8067], ["O", 0.6467, 0.3644, 0.9808], ["O", 0.9698, 0.9606, 0.6405]]}, "structure_after_r2scan": {"lattice_angstrom": [[11.451, -0.069, -0.122], [-0.069, 11.198, 0.238], [-0.122, 0.238, 11.441]], "sites_fractional": [["O", 0.4255, 0.3412, 0.576], ["Hf", 0.9215, 0.1825, 0.8672], ["Si", 0.4198, 0.3877, 0.2465], ["O", 0.6324, 0.136, 0.9534], ["Hf", 0.8602, 0.3635, 0.6438], ["Hf", 0.5928, 0.0692, 0.5297], ["O", 0.02, 0.6215, 0.8981], ["O", 0.6934, 0.5837, 0.2246], ["O", 0.6283, 0.9053, 0.8708], ["O", 0.0429, 0.0351, 0.1937], ["O", 0.6647, 0.2272, 0.165], ["O", 0.7227, 0.5535, 0.8584], ["O", 0.1534, 0.2361, 0.2727], ["Si", 0.7, 0.0101, 0.9324], ["O", 0.5415, 0.8991, 0.5109], ["Si", 0.1551, 0.3732, 0.1987], ["Hf", 0.8058, 0.7243, 0.3002], ["Si", 0.1357, 0.1165, 0.5031], ["Hf", 0.5204, 0.6445, 0.1668], ["Hf", 0.5634, 0.7195, 0.5025], ["O", 0.5332, 0.8361, 0.131], ["O", 0.4929, 0.6977, 0.8038], ["O", 0.8319, 0.742, 0.925], ["O", 0.8715, 0.7047, 0.1509], ["O", 0.8185, 0.0393, 0.8637], ["Hf", 0.6541, 0.7335, 0.8433], ["Si", 0.4815, 0.4483, 0.6491], ["O", 0.2945, 0.2778, 0.7678], ["O", 0.3573, 0.8808, 0.3302], ["Si", 0.5589, 0.1735, 0.2431], ["O", 0.9072, 0.7971, 0.4298], ["O", 0.0279, 0.8491, 0.8248], ["O", 0.0225, 0.7119, 0.6143], ["O", 0.5495, 0.5425, 0.5639], ["O", 0.056, 0.4189, 0.2959], ["Si", 0.1573, 0.0958, 0.2552], ["O", 0.8968, 0.469, 0.0527], ["Hf", 0.1811, 0.6987, 0.1181], ["Si", 0.934, 0.4493, 0.3623], ["O", 0.1864, 0.6955, 0.746], ["O", 0.6168, 0.6639, 0.0175], ["O", 0.7256, 0.9639, 0.0706], ["O", 0.7332, 0.6419, 0.4595], ["Si", 0.2538, 0.4122, 0.753], ["Hf", 0.1181, 0.8714, 0.6751], ["O", 0.3939, 0.7261, 0.5445], ["O", 0.3611, 0.5073, 0.7062], ["O", 0.3121, 0.8825, 0.6875], ["O", 0.556, 0.4124, 0.7653], ["Hf", 0.0612, 0.5687, 0.7314], ["O", 0.7047, 0.8699, 0.2825], ["O", 0.1777, 0.5788, 0.4559], ["O", 0.1504, 0.5213, 0.1195], ["O", 0.4394, 0.2481, 0.2144], ["O", 0.1737, 0.839, 0.5057], ["Hf", 0.0432, 0.4398, 0.9764], ["O", 0.1544, 0.4377, 0.6456], ["Hf", 0.372, 0.9033, 0.1671], ["Si", 0.9029, 0.0715, 0.5853], ["O", 0.702, 0.7502, 0.6629], ["O", 0.0374, 0.8034, 0.04], ["O", 0.5128, 0.4096, 0.3516], ["Hf", 0.7799, 0.5936, 0.0565], ["O", 0.2107, 0.2413, 0.517], ["O", 0.1293, 0.7572, 0.2608], ["O", 0.1211, 0.3147, 0.0742], ["O", 0.728, 0.3806, 0.54], ["O", 0.9953, 0.1271, 0.4861], ["O", 0.1834, 0.0457, 0.3906], ["O", 0.5955, 0.162, 0.3781], ["Hf", 0.3421, 0.9095, 0.4965], ["Si", 0.6357, 0.9284, 0.1718], ["Hf", 0.1606, 0.4077, 0.4599], ["O", 0.8391, 0.2273, 0.0095], ["O", 0.5368, 0.0346, 0.1974], ["O", 0.9822, 0.3923, 0.4916], ["O", 0.0597, 0.0948, 0.9266], ["O", 0.7648, 0.3294, 0.7859], ["O", 0.9402, 0.5934, 0.3703], ["O", 0.4485, 0.4841, 0.143], ["O", 0.9144, 0.1831, 0.6793], ["O", 0.2476, 0.8672, 0.0394], ["O", 0.3507, 0.7117, 0.1597], ["Hf", 0.1069, 0.9782, 0.0478], ["Hf", 0.6633, 0.4752, 0.4016], ["Hf", 0.0794, 0.7197, 0.4203], ["Si", 0.6743, 0.4187, 0.8447], ["O", 0.5351, 0.6689, 0.3443], ["O", 0.1783, 0.047, 0.6231], ["O", 0.8913, 0.5438, 0.6598], ["O", 0.1898, 0.4781, 0.8561], ["O", 0.2534, 0.0497, 0.1617], ["O", 0.3978, 0.0784, 0.5019], ["Hf", 0.3689, 0.1838, 0.6381], ["Hf", 0.3531, 0.7115, 0.7108], ["O", 0.7673, 0.0628, 0.5477], ["O", 0.2796, 0.4072, 0.2814], ["Hf", 0.8468, 0.7122, 0.5817], ["O", 0.53, 0.136, 0.6724], ["Si", 0.7004, 0.2389, 0.0285], ["Si", 0.972, 0.7591, 0.9202], ["O", 0.8075, 0.4063, 0.3258], ["O", 0.9874, 0.3672, 0.824], ["O", 0.6536, 0.3694, 0.9793], ["O", 0.9544, 0.9425, 0.6259]]}, "run_times": ["r²SCAN and HSE06 on the channel's crystal in our DFT code (8 atoms): 46 s on 16 vCPUs (Intel Xeon).", "melt, quench and vibrations of the glass with PET-MAD, 6 runs (105 atoms): 1,187 to 1,259 s each on 4 vCPUs (Intel Xeon).", "r²SCAN relaxation of the glass in our DFT code, 6 runs (105 atoms): 178 to 429 s each on 16 vCPUs (AMD EPYC, Intel Xeon).", "levels of the glass in our DFT code, once with HSE06 and twice with dielectric-dependent PBE0, 6 runs (105 atoms): 356 to 573 s each on 16 vCPUs (AMD EPYC, Intel Xeon).", "melt and quench of the insulator on the channel with PET-MAD, 10 runs (235 atoms): 519 to 1,441 s each on 16 vCPUs (AMD EPYC, Intel Xeon).", "r²SCAN relaxation of the stack in our DFT code, 10 runs (235 atoms): 245 to 468 s each on 16 vCPUs (AMD EPYC, Intel Xeon)."]}